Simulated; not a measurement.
{"formula": "RbCe2Se3", "space_group": "P6_3/mmc", "property": "orbital make-up of the electronic states", "method": {"name": "r²SCAN+rVV10, with Löwdin's projections of the states", "program": "our DFT code", "known_error": "In our tests on 61 crystals, our DFT code and VASP agreed within 0.05 eV on a centre and 1 point on a share nine times in ten, but another choice of orbitals often changes a share by 10 to 60% of itself, and typically moves a centre by 0.1 eV, or by 0.3 for an early metal's d and 0.7 for a metal's p."}, "notes": ["Our DFT code projects the states on free atoms' orbitals, made orthogonal by Löwdin's method, and our own script averages over energy, so counts and shares are approximate.", "A shell's centre is the mean energy of the middle 80% of its filled states, over all its element's atoms, and its marks are the means around their 10% and 90% points. Its count includes its share of the bonds, so a formally empty shell has one too.", "Energies are from the Fermi level, and states are counted down to −12 eV, or −17 for Rb 4p, Ce 5d and Se 4p. A shell may have gaps between its marks, so its centre is a mean and needn't be a level. Weight in a distant band can pull a mark far out, and the centre too.", "Densities of states are of both spins, and are converged to about 5%, except beside narrow peaks and in dips. Those at the Fermi level are averaged over about 0.1 eV, so beside a steep edge they take in its tail.", "The empty d shell of Rb isn't projected on, though those of Ca, Sr and Ba are. So the other atoms' figures take in part of that weight, and can read up to about a fifth higher than they would beside one of those three.", "The rest of the states lies in shells that aren't named, such as most elements' outer s, or in no orbital, as between the atoms. Most metals' empty p shells aren't projected on, so their neighbours' counts and shares take in part of that weight.", "The d shell of Ce is wide enough to take in part of the neighbours' states, so its weight in the filled states and at the Fermi level can be too high.", "These states are calculated without spin–orbit coupling, which would split Ce 4f, Rb 4p and Se 4p.", "The remaining notes are on the crystal's structure and ground state.", "r²SCAN leaves the 4f electron of trivalent Ce at the Fermi level, which can make an insulator a metal. A partly filled 4f shell has several states in r²SCAN, and a calculation can end in one that is up to 0.1 eV per atom above the lowest.", "r²SCAN+rVV10 can give a metal moments that are too large, or that the real one lacks, and can choose the wrong order."], "caution": "The crystal's structure or ground state is in some doubt; see the notes after the results.", "structure": {"cell": {"a": 4.311, "c": 22.936}, "sites": [["Rb", "2b", 0, 0, 0.25], ["Ce", "4f", "1/3", "2/3", 0.0768], ["Se", "2a", 0, 0, 0], ["Se", "4f", "1/3", "2/3", 0.6475]], "relaxed_in": "r²SCAN+rVV10", "starting_structure": "a calculated one from the Alexandria database"}, "values": {"filled_shells": {"Rb 4p": {"electrons_per_atom": 6.0, "centre_eV": -12.35, "lower_mark_eV": -12.9, "upper_mark_eV": -12.2}, "Ce 5d": {"electrons_per_atom": 1.9, "centre_eV": null, "lower_mark_eV": null, "upper_mark_eV": -0.3}, "Ce 4f": {"electrons_per_atom": 1.2, "centre_eV": -0.7, "lower_mark_eV": -2.3, "upper_mark_eV": -0.4}, "Se 4p": {"electrons_per_atom": 4.7, "centre_eV": -3.64, "lower_mark_eV": -4.8, "upper_mark_eV": -2.9}}, "states_at_the_fermi_level_per_eV_per_atom": 0.4, "mean_states_per_eV_per_atom_in_ranges_from_the_fermi_level": {"−1.5 to 0 eV": 0.33, "−0.3 to 0 eV": 0.36, "0 to 0.3 eV": 0.56, "0 to 1.5 eV": 2.53}, "shares_at_the_fermi_level_percent": {"Ce 5d": 50, "Ce 4f": 40, "Se 4p": 5, "the rest": 4}, "states_at_the_fermi_level_per_eV_per_atom_of_its_element": {"Ce 5d": 0.6, "Ce 4f": 0.47, "Se 4p": 0.043}}, "ground_state": {"method": "r²SCAN+rVV10", "program": "our DFT code", "energy_above_hull_meV_per_atom": 15, "magnetic_order": "antiferromagnetic", "kind_of_order_is_decided_in_this_method": false}, "notes_on_the_results": {"notes": ["Part of Ce 5d lies far down, among the s bands, which pull its lower mark down to −10.7 eV, and can pull its centre too, which comes out at −3.86 eV, so neither is given as a value.", "Within 1.5 eV of the Fermi level the density of states, per eV and atom and averaged over about 0.1 eV, is highest (6.18) at +1.40 eV. Unaveraged, it is under 0.002, as in a gap or a very light band, from about −2.57 to −0.72 eV.", "The remaining notes are on the crystal's structure and ground state.", "The magnetic order is undecided, since the states that were compared may fill their orbitals differently."]}, "run_times": {"this_property": ["Our DFT code, r²SCAN+rVV10 single point with density of states (24 atoms, 120 k-points, 405-point k-mesh for the density of states, spin-polarised): 6.7 min on 16 vCPUs (Intel Xeon)."]}}